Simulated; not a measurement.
{"formula": "CaLaMgAl2Si3O12(OH)", "space_group": "P2_1/m", "property": "spin–orbit splittings at the band edges", "method": {"name": "r²SCAN with spin–orbit coupling", "program": "dft", "known_error": "In our tests on 11 semiconductors with no atom heavier than tellurium, r²SCAN's split-off energies were typically 5% under the measured ones (in Carrier and Wei, arXiv:cond-mat/0403409), while its gaps are usually too narrow, and its spin splittings have had only one test against measurement (Sakano et al., arXiv:1205.3005)."}, "notes": ["The bands, and so the gap, were made self-consistent with spin–orbit coupling, with no atom moved.", "The crystal has an inversion, which with time reversal keeps every level twofold, so no band's spins are split.", "Coordinates of k are in the reciprocal axes of the conventional cell.", "The remaining notes are on the crystal's structure and ground state.", "The gap in r²SCAN is typically 20 to 30% too narrow, by our tests."], "structure": {"cell": {"a": 8.921, "b": 5.667, "c": 10.113, "beta": 114.45}, "sites": [["Ca", "2e", 0.2368, 0.25, 0.348], ["La", "2e", 0.4071, 0.25, 0.0741], ["Mg", "2e", 0.2922, 0.25, 0.711], ["Al", "2a", 0, 0, 0], ["Al", "2c", 0, 0, 0.5], ["H", "2e", 0.0552, 0.25, 0.8183], ["Si", "2e", 0.6643, 0.25, 0.4612], ["Si", "2e", 0.6846, 0.25, 0.7821], ["Si", "2e", 0.8178, 0.25, 0.1815], ["O", "2e", 0.0465, 0.25, 0.6253], ["O", "2e", 0.079, 0.25, 0.9226], ["O", "2e", 0.4884, 0.25, 0.3259], ["O", "2e", 0.535, 0.25, 0.8295], ["O", "2e", 0.6233, 0.25, 0.6058], ["O", "2e", 0.9367, 0.25, 0.0926], ["O", "2e", 0.9565, 0.25, 0.3519], ["O", "4f", 0.2058, 0.5114, 0.1567], ["O", "4f", 0.2347, 0.5071, 0.5352], ["O", "4f", 0.3058, 0.5246, 0.8588]], "relaxed_in": "r²SCAN", "starting_structure": "a calculated one from the Materials Project"}, "values": {"r²SCAN_gap_without_the_coupling_eV": 5.23, "r²SCAN_gap_with_the_coupling_eV": 5.21, "valence_top_at": "near k = (0.5, 0.46, −0.5)", "conduction_bottom_at": "zone-boundary point k = (0.5, 0, 0)", "valence_spin_splitting_meV": 0, "valence_spin_splitting_coefficient_α_eV_Å": 0, "conduction_spin_splitting_meV": 0, "conduction_spin_splitting_coefficient_α_eV_Å": 0}, "ground_state": {"method": "r²SCAN", "program": "dft", "energy_above_hull_meV_per_atom": 0, "magnetic_order": "none"}, "notes_on_the_results": {"notes": ["Without the coupling, neither edge is a threefold level that lies clear of the other bands, so no split-off energy is given."]}, "run_times": {"this_property": ["r²SCAN+SOC single point with band energies (44 atoms, 24 k-points, with a search for the band edges over many further k-points): 51 s on 16 vCPUs (AMD EPYC)."]}}